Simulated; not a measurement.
{"conductor": "NiAl (CsCl type)", "space_group": "Pm-3m (221)", "shape": "a free-standing (100) film with both faces ending in Al", "atoms_in_the_bare_cut's_repeat": "Al11Ni10", "nominal_thickness_nm_at_r²SCAN's_lattice": 3.0, "series": ["The (100) films of NiAl (CsCl type) with both faces ending in Al", "Conductors' bare films of about 3 nm in thickness"], "about": "The ballistic conductance counts the channels that are open along the current, with the atoms at rest. It's the most that this perfect periodic structure could pass, with ideal contacts, and isn't a resistivity: a real line conducts far less once it's longer than a mean free path, and roughness can scatter its surface's states most.", "method": "Plane-wave PAW DFT in VASP, in r²SCAN, PBEsol and RPBE, at 450 eV, with the datasets Al and Ni, about 15 Å of vacuum and no dipole correction. The structure is r²SCAN's, and in PBEsol and RPBE it's scaled evenly to that method's own bulk volume, without being relaxed again. The self-consistent run, which gives the work function, has a Gaussian smearing of 0.06 eV, and k-points that span 60 Å or more. In its fixed potential we took the bands and their slopes at 1128 k-points in r²SCAN, on a mesh that is 3 times as fine near the Fermi level. Our own script then continued each level linearly across its cell of that mesh, found the chemical potential at 300 K, and averaged the number of open channels over the electrons' energies. The bulk's values are calculated likewise, along the same direction. The nominal thickness is that of a layer that holds the conductor's atoms at the bulk's mean volume for an atom. The excess energy is at 0 K, over as much of the bulk crystal as its atoms make, with the rest as Al metal. That is a lower bound, as the conductor may form a richer compound before it can stand beside that element. 1 fΩ m² is 10⁻¹⁵ Ω m², and one quantum is 77.5 µS.", "structure_found_by": "It's a flat cut through the crystal. It keeps r²SCAN's bulk lattice along its plane, in the shortest repeat. PBEsol relaxed all its atoms, both as cut and from a shaken start with no symmetry. The shaken one ended no lower, to within 7 meV, so r²SCAN then relaxed the other. Longer repeats and other packings weren't searched, so it needn't be the lowest form, and a real film might reconstruct or break up. r²SCAN's relaxation has 0.1 eV of smearing, and k-points that span 40 Å or more. With those it also tried a start with parallel moments and one with mixed signs. No moment of 0.1 μB stayed that lowers the cell by 3 meV, so the final runs start with no spin.", "tests": "Our sums gave free electrons' exact conductance within 1% in one, two and three dimensions, but they can miscount at a node or a small gap, usually upwards, unless the mesh there is very fine. Several metals' bulk conductances are within about 1% of those that a second code, our DFT code, gave by another method, and CoSi's and CuAl2's within 3%. A finer mesh moved most tested bulks' by at most about 1%. In seven films, of Cu, Ru, Mo, NiAl, MoP, CoSi and NbAs, a cutoff of 600 eV, 5 Å more vacuum, denser k-points or a finer mesh for the bands moved r²SCAN's conductance by at most 1.1%, its excess energy by 0.4% and its work function by 0.03 eV (0.7%). ", "lab_check": "The conductance hasn't been checked against measurements. The work functions missed our check, on 24 clean faces of ten elements, in films of 1.5 nm or more, against Derry, Kern and Worth's recommended values (as arXiv:1902.07811 quotes them). On average r²SCAN's were 0.28 eV (5.9%) off, PBEsol's 0.20 eV (4.2%) and RPBE's 0.41 eV (8.7%), mostly too low, where our mark was 5%. Their changes between faces were 38 to 43% off, against a mark of 35%, though about 89% had the right sign.", "results": {"r²SCAN": {"ballistic_conductance_along": {"[010]": {"in_quanta_of_2e2_over_h_per_nm_of_width": 37.4, "per_area_of_the_cross_section_per_fOhm_m2": 0.963, "the_bulk's_per_fOhm_m2": 0.988, "over_the_bulk's": 0.975, "quanta_with_the_chemical_potential_shifted_by_eV": {"-0.2": 38.8, "-0.1": 38.1, "+0.1": 37.7, "+0.2": 37.5}, "conductivity_over_the_bulk's_if_all_states_had_one_lifetime": 0.951}, "[011]": {"in_quanta_of_2e2_over_h_per_nm_of_width": 38.2, "per_area_of_the_cross_section_per_fOhm_m2": 0.985, "the_bulk's_per_fOhm_m2": 1.03, "over_the_bulk's": 0.959, "quanta_with_the_chemical_potential_shifted_by_eV": {"-0.2": 40.2, "-0.1": 39.1, "+0.1": 38.9, "+0.2": 38.7}, "conductivity_over_the_bulk's_if_all_states_had_one_lifetime": 0.951}}, "density_of_states_at_the_chemical_potential_per_eV_and_atom_of_the_conductor": 0.416, "the_bulk's_density_of_states": 0.391, "work_function_eV": 3.91, "excess_energy_eV_per_atom": 0.072, "excess_energy_per_nominal_surface_J_m2": 1.49}, "PBEsol": {"lengths_scaled_by": 1.0003, "ballistic_conductance_along": {"[010]": {"in_quanta_of_2e2_over_h_per_nm_of_width": 38.0, "per_area_of_the_cross_section_per_fOhm_m2": 0.98, "the_bulk's_per_fOhm_m2": 0.995, "over_the_bulk's": 0.985, "quanta_with_the_chemical_potential_shifted_by_eV": {"-0.2": 38.9, "-0.1": 38.1, "+0.1": 38.3, "+0.2": 38.0}, "conductivity_over_the_bulk's_if_all_states_had_one_lifetime": 0.944}, "[011]": {"in_quanta_of_2e2_over_h_per_nm_of_width": 38.7, "per_area_of_the_cross_section_per_fOhm_m2": 0.999, "the_bulk's_per_fOhm_m2": 1.03, "over_the_bulk's": 0.969, "quanta_with_the_chemical_potential_shifted_by_eV": {"-0.2": 40.3, "-0.1": 39.1, "+0.1": 39.4, "+0.2": 39.1}, "conductivity_over_the_bulk's_if_all_states_had_one_lifetime": 0.944}}, "density_of_states_at_the_chemical_potential_per_eV_and_atom_of_the_conductor": 0.458, "the_bulk's_density_of_states": 0.401, "work_function_eV": 3.98, "excess_energy_eV_per_atom": 0.074, "excess_energy_per_nominal_surface_J_m2": 1.52}, "RPBE": {"lengths_scaled_by": 1.0186, "ballistic_conductance_along": {"[010]": {"in_quanta_of_2e2_over_h_per_nm_of_width": 38.0, "per_area_of_the_cross_section_per_fOhm_m2": 0.962, "the_bulk's_per_fOhm_m2": 0.966, "over_the_bulk's": 0.996, "quanta_with_the_chemical_potential_shifted_by_eV": {"-0.2": 38.5, "-0.1": 37.7, "+0.1": 38.0, "+0.2": 37.6}, "conductivity_over_the_bulk's_if_all_states_had_one_lifetime": 0.945}, "[011]": {"in_quanta_of_2e2_over_h_per_nm_of_width": 38.5, "per_area_of_the_cross_section_per_fOhm_m2": 0.975, "the_bulk's_per_fOhm_m2": 0.997, "over_the_bulk's": 0.978, "quanta_with_the_chemical_potential_shifted_by_eV": {"-0.2": 39.7, "-0.1": 38.5, "+0.1": 38.8, "+0.2": 38.6}, "conductivity_over_the_bulk's_if_all_states_had_one_lifetime": 0.945}}, "density_of_states_at_the_chemical_potential_per_eV_and_atom_of_the_conductor": 0.498, "the_bulk's_density_of_states": 0.425, "work_function_eV": 3.85, "excess_energy_eV_per_atom": 0.065, "excess_energy_per_nominal_surface_J_m2": 1.28}}, "agreement_on_the_conductance_per_area": {"[010]": {"range_across_methods_as_percent_of_their_mean": 2, "it_is": "within 3% of the bulk's in at least one method"}, "[011]": {"range_across_methods_as_percent_of_their_mean": 2, "it_is": "within 3% of the bulk's in at least one method"}}, "inside_the_film": {"about": "In r²SCAN. The shares of the conductance along [010] weigh each state by its projections on the atoms' spheres, which favour d orbitals.", "layers": 21, "spacings_of_the_top_layers_in_the_bulk_and_here_A": [[1.431, 1.325], [1.431, 1.492], [1.431, 1.443]], "percent_of_the_conductance_by_layer_from_the_top": [["Al", 1.3], ["Ni", 8.4], ["Al", 0.7], ["Ni", 8.0], ["Al", 0.8], ["Ni", 9.3], ["Al", 0.9], ["Ni", 9.8], ["Al", 0.9], ["Ni", 9.4], ["Al", 0.9], ["Ni", 9.4], ["Al", 0.9], ["Ni", 9.8], ["Al", 0.9], ["Ni", 9.3], ["Al", 0.8], ["Ni", 8.0], ["Al", 0.7], ["Ni", 8.4], ["Al", 1.3]], "surface_states": {"about": "States with over three quarters of their weight within 5 Å of the outermost atoms. We haven't tested which of them are topological.", "percent_of_the_conductance": 4, "percent_of_the_atoms_that_lie_there": 38}}, "structure_in_r²SCAN": {"repeat_A": [[2.8616, 0.0, 0.0], [0.0, 2.8616, 0.0]], "currents'_directions": {"[010]": [1.0, 0.0, 0.0], "[011]": [0.707, 0.707, 0.0]}, "atoms_A": [["Al", 1.431, 1.431, 7.536], ["Ni", 2.862, 2.862, 8.861], ["Al", 1.431, 1.431, 10.353], ["Ni", 2.862, 2.862, 11.797], ["Al", 1.431, 1.431, 13.219], ["Ni", 2.862, 2.862, 14.639], ["Al", 1.431, 1.431, 16.079], ["Ni", 2.862, 2.862, 17.508], ["Al", 1.431, 1.431, 18.937], ["Ni", 2.862, 2.862, 20.374], ["Al", 1.431, 1.431, 21.8], ["Ni", 2.862, 2.862, 23.226], ["Al", 1.431, 1.431, 24.663], ["Ni", 2.862, 2.862, 26.092], ["Al", 1.431, 1.431, 27.521], ["Ni", 2.862, 2.862, 28.961], ["Al", 1.431, 1.431, 30.381], ["Ni", 2.862, 2.862, 31.803], ["Al", 1.431, 1.431, 33.247], ["Ni", 2.862, 2.862, 34.739], ["Al", 1.431, 1.431, 36.064]]}, "run_times": ["r²SCAN relaxation of a bulk crystal, in VASP, 4 runs (1 to 2 atoms): 11 to 28 s each on 16 vCPUs (AMD EPYC).", "r²SCAN bands of a bulk crystal, in VASP (2 atoms): 209 s on 16 vCPUs (AMD EPYC).", "PBEsol relaxation of a bulk crystal, in VASP, 4 runs (1 to 2 atoms): 6 to 8 s each on 16 vCPUs (AMD EPYC).", "PBEsol bands of a bulk crystal, in VASP (2 atoms): 84 s on 16 vCPUs (AMD EPYC).", "RPBE relaxation of a bulk crystal, in VASP, 4 runs (1 to 2 atoms): 6 to 10 s each on 16 vCPUs (AMD EPYC).", "RPBE bands of a bulk crystal, in VASP (2 atoms): 85 s on 16 vCPUs (AMD EPYC).", "PBEsol relaxation of a film, in VASP, 2 runs (21 atoms): 177 to 550 s each on 16 vCPUs (AMD EPYC, Intel Xeon).", "r²SCAN relaxation of a film, in VASP (21 atoms): 753 s on 16 vCPUs (Intel Xeon).", "r²SCAN single point of a film, in VASP, 2 runs (21 atoms): 1,118 to 1,870 s each on 16 vCPUs (Intel Xeon).", "r²SCAN bands of a film, in VASP (21 atoms): 7,160 s on 16 vCPUs (AMD EPYC).", "r²SCAN single point of a bulk crystal, in VASP, 2 runs (1 to 2 atoms): 20 to 59 s each on 16 vCPUs (AMD EPYC).", "PBEsol bands of a film, in VASP (21 atoms): 6,490 s on 16 vCPUs (AMD EPYC).", "PBEsol single point of a bulk crystal, in VASP, 2 runs (1 to 2 atoms): 5 to 14 s each on 16 vCPUs (AMD EPYC).", "RPBE bands of a film, in VASP (21 atoms): 6,219 s on 16 vCPUs (AMD EPYC).", "RPBE single point of a bulk crystal, in VASP, 2 runs (1 to 2 atoms): 26 to 37 s each on 16 vCPUs (AMD EPYC)."]}